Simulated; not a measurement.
{"formula": "K2TlCrI6", "space_group": "R-3", "property": "relaxed structure and formation energy", "method": {"name": "r²SCAN+U+rVV10 (U = 1 eV on Cr)", "program": "our DFT code", "known_error": "On oxides and halides with a U in our tests, it missed measured formation enthalpies by 0.03 eV per atom and volumes by 2% on average. Its competing phases and elements may have used any of our builds. Put on one zero, their energies agreed within 0.13 meV per atom in nine of ten, but about one magnetic run in fifty ended in another state."}, "notes": ["A learned potential took the relaxation's first steps, and DFT finished it. No distortion of lower symmetry was looked for, except any that an order of spins or orbitals brings, so the crystal may be unstable against one.", "The values with spin–orbit coupling rest on a further run, with no atom moved and the spins started along c. All the others leave it out. In our tests on six compounds, our DFT code and VASP differed by 0.01 eV per atom on average in the coupling's effect on the formation energy.", "The hull is built from a list of measured and predicted phases of these elements, in the same method. Most of those were relaxed by a learned potential and then loosely by DFT, which in a few left the potential's cell as it was.", "The energies of the metals with a U, and of O₂, F₂ and Cl₂, each have a shift that is fitted to measured formation enthalpies.", "The formation energy is relative to bcc K, hcp Tl, Cr's fitted energy and solid I₂.", "Our list of phases has no other structure of this formula, so none was compared.", "Its gap is called direct or indirect in the zone of the magnetic cell, which is twice as large as the crystal's primitive cell and folds its bands.", "In our tests on five chlorides and bromides, the gap in r²SCAN with a U was up to 1.5 eV too narrow.", "With spin–orbit coupling a gap in r²SCAN+U+rVV10 is usually too narrow, so it needn't be nearer the real one than the gap without.", "r²SCAN+U+rVV10 can choose the wrong magnetic order, or give one to a crystal that really has none."], "caution": "Some of these results are doubtful; see the notes after them.", "values": {"formation_energy_eV_per_atom": -0.99, "energy_above_hull_meV_per_atom": 59, "band_gap_eV": 1.19, "gap_is_direct": false, "least_direct_gap_eV": 1.22, "density_g_per_cm3": 4.48, "volume_Å3_per_atom": 40.61, "magnetic_order": "antiferromagnetic", "kind_of_order_is_decided_in_this_method": true, "net_moment_μB_per_formula_unit": 0.0, "formation_energy_with_spin_orbit_eV_per_atom": -0.964, "band_gap_with_spin_orbit_eV": 1.09, "dimensions_of_bonding": 3, "is_polar": false, "nearest_neighbours_Å": {"Cr–I": 2.76, "Tl–I": 3.35, "K–I": 3.51}, "neighbours": {"K": "6 I (3 at 3.51 and 3 at 3.70 Å)", "Tl": "6 I at 3.35 Å [TlI₆ octahedron, angles 81 to 99°]", "Cr": "6 I at 2.76 Å [CrI₆ octahedron]", "I": "1 Cr at 2.76 Å, 1 Tl at 3.35 Å and 2 K at 3.51 and 3.70 Å"}, "lowest_mixture_of_other_formulas": [{"formula": "CrI3", "space_group": "P3_112", "share_of_atoms": 0.4, "formation_energy_eV_per_atom": -0.566, "structure_is_from": "the Materials Project"}, {"formula": "KI", "space_group": "Fm-3m", "share_of_atoms": 0.4, "formation_energy_eV_per_atom": -1.693, "structure_is_from": "the Materials Project"}, {"formula": "TlI", "space_group": "Cmcm", "share_of_atoms": 0.2, "formation_energy_eV_per_atom": -0.724, "structure_is_from": "the Materials Project"}], "energy_above_that_mixture_meV_per_atom": 59}, "structure": {"cell": {"a": 8.563, "c": 19.184}, "sites": [["K", "6c", 0, 0, 0.2654], ["Tl", "3a", 0, 0, 0], ["Cr", "3b", 0, 0, 0.5], ["I", "18f", 0.0469, 0.4297, 0.2489]], "relaxed_in": "r²SCAN+U+rVV10 (U = 1 eV on Cr)", "before_relaxation": {"source": "a calculated one from the Alexandria database", "space_group": "R3", "cell": {"a": 8.477, "c": 20.823}, "sites": [["K", "3a", 0, 0, 0], ["K", "3a", 0, 0, 0.4866], ["Tl", "3a", 0, 0, 0.2109], ["Cr", "3a", 0, 0, 0.7041], ["I", "9b", 0.041, 0.4287, 0.4464], ["I", "9b", 0.0935, 0.7119, 0.2925]]}}, "notes_on_the_results": {"notes": ["The crystal's relaxation moved far from the starting structure.", "The crystal's relaxation began in space group R3 with 10 atoms in the primitive cell, and ended within 0.03 Å of the higher symmetry of space group R-3.", "Through its 6 I, Tl shares corners with 6 Cr. Through its 6 I, Cr shares corners with 6 Tl. That count leaves out K.", "Occupations of the d shells' natural orbitals, out of 1 for each spin, with U = 1 eV on Cr: Cr, majority 0.99 × 3, 0.53, 0.52 and minority 0.23 × 2, 0.06 × 3.", "Its band edges weren't searched for again with spin–orbit coupling, so its gap with that may be too wide."]}, "run_times": {"relaxation_and_ground_state": ["The learned potential PET-OMat, first guess at the structure, which DFT may not use (10 atoms): 9 s on 4 vCPUs (Intel Xeon).", "Our DFT code, r²SCAN+U+rVV10 single point, 3 runs (10 atoms, spin-polarised): from 19 s (3×3×3 k-mesh) to 19 s (3×3×3 k-mesh, light settings) on 4 vCPUs (Intel Xeon), summing to 57 s.", "Our DFT code, r²SCAN+U+rVV10 single point, 7 runs (spin-polarised, light settings): from 9 s (10 atoms, 4×4×4 k-mesh) to 31 s (20 atoms, 32 k-points) on 16 vCPUs (Intel Xeon), summing to 2.0 min.", "Our DFT code, r²SCAN+U+rVV10 relaxation, 8 runs (spin-polarised): from 11 s (10 atoms, 3×3×3 k-mesh, 2 steps) to 2.1 min (20 atoms, 12 k-points, 10 steps) on 16 vCPUs, summing to 6.6 min.", "Our DFT code, r²SCAN+U+rVV10 relaxation, 2 runs (20 atoms, spin-polarised): 5.6 min (60 k-points, 2 steps) and 11 min (18 k-points, 9 steps) on 32 vCPUs (Intel Xeon).", "Our DFT code, r²SCAN+U+rVV10 single point (20 atoms, 60 k-points, spin-polarised): 15 min on 16 vCPUs (Intel Xeon).", "Our DFT code, r²SCAN+U+rVV10 single point with band energies, 4 runs (20 atoms, spin-polarised): from 21 s (12 k-points, bands at 12 k-points) to 2.3 min (64 k-points, bands at 95 k-points) on 16 vCPUs (Intel Xeon), summing to 6.2 min.", "Our DFT code, r²SCAN+U+rVV10+SOC single point with band energies (20 atoms, 12 k-points, bands at 12 k-points): 64 s on 16 vCPUs (Intel Xeon).", "Together these used 17 vCPU-hours."]}}